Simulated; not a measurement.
{"formula": "CrAl", "space_group": "Fd-3m", "property": "relaxed structure and formation energy", "method": {"name": "r²SCAN", "program": "dft", "known_error": "On alloys and other crystals with few anions or none in our tests, it missed measured formation enthalpies by 0.05 eV per atom and volumes by 1.5% on average. Its competing phases and elements may have used any of our builds. Put on one zero, their energies agreed within 0.13 meV per atom in nine of ten, but about one magnetic run in fifty ended in another state."}, "notes": ["A learned potential took the relaxation's first steps, and DFT finished it. No distortion of lower symmetry was looked for, except any that an order of spins or orbitals brings, so the crystal may be unstable against one.", "The hull is built from a list of measured and predicted phases of these elements, in the same method. Most of those were relaxed by a learned potential and then loosely by DFT, which in a few left the potential's cell as it was.", "In our tests the cohesive energies of 22 transition metals missed by 0.4 eV per atom on average, and a compound carries its elements' errors in proportion.", "The formation energy is relative to antiferromagnetic bcc Cr and fcc Al.", "r²SCAN puts the magnetic metals Cr, Fe and Co too low in energy beside many of their compounds, so one that has been made can seem unstable, most of all where that element is among its competing phases. In our tests, the formation energies of CoSb, Co₂P, Zr₂Co, HfCo₂, FeGe, FeSi and Cr₃Si lay about 0.1 to 0.2 eV per atom above measured ones, but those of Pt's alloys with Cr or Fe (CrPt₃, FePt, FePt₃ and Fe₃Pt) lay about as far below.", "In an intermetallic compound, boride, carbide or silicide of a transition metal, the gap in r²SCAN can be too wide as well as too narrow.", "r²SCAN can choose the wrong magnetic order, or give one to a crystal that really has none."], "values": {"formation_energy_eV_per_atom": -0.167, "energy_above_hull_meV_per_atom": 65, "cohesive_energy_eV_per_atom": 3.71, "band_gap_eV": 0.57, "gap_is_direct": false, "least_direct_gap_eV": 1.17, "density_g_per_cm3": 4.76, "volume_Å3_per_atom": 13.76, "magnetic_order": "antiferromagnetic", "kind_of_order_is_decided_in_this_method": true, "net_moment_μB_per_formula_unit": 0.0, "dimensions_of_bonding": 3, "is_polar": false, "nearest_neighbours_Å": {"Cr–Al": 2.61, "Cr–Cr": 2.61}, "neighbours": {"Cr": "4 Cr at 2.61 Å and 10 Al (4 at 2.61 and 6 at 3.02 Å)", "Al": "10 Cr (4 at 2.61 and 6 at 3.02 Å) and 4 Al at 2.61 Å"}, "lowest_mixture_of_other_formulas": [{"formula": "Cr2Al", "space_group": "I4/mmm", "share_of_atoms": 0.6, "formation_energy_eV_per_atom": -0.151, "structure_is_from": "the Materials Project"}, {"formula": "CrAl3", "space_group": "I4/mmm", "share_of_atoms": 0.4, "formation_energy_eV_per_atom": -0.201, "structure_is_from": "the Materials Project"}], "energy_above_that_mixture_meV_per_atom": 4}, "structure": {"origin_choice": 2, "cell": {"a": 6.039}, "sites": [["Cr", "8a", 0.125, 0.125, 0.125], ["Al", "8b", 0.375, 0.375, 0.375]], "relaxed_in": "r²SCAN", "before_relaxation": {"source": "a calculated one from the Alexandria database", "space_group": "Fd-3m", "origin_choice": 2, "cell": {"a": 5.893}, "sites": [["Cr", "8a", 0.125, 0.125, 0.125], ["Al", "8b", 0.375, 0.375, 0.375]]}}, "notes_on_the_results": {"notes": ["The crystal lies 65 meV per atom above another structure of this formula, one built by analogy with a form of MnAl, in space group Pm-3m. That structure has a formation energy of −0.232 eV per atom and 14.5 Å³ per atom, and is listed with 2 atoms in its primitive cell. On its own mesh of k-points, that structure's gap is zero in r²SCAN.", "The band gap is indirect, from a point near k = (0.43, 0.43, 0) to X. The least direct gap lies at L. Here k is in the reciprocal axes of the conventional cell."]}, "run_times": {"relaxation_and_ground_state": ["The learned potential PET-OMat, first guess at the structure, which DFT may not use (4 atoms): 11 s on 4 vCPUs (AMD EPYC).", "r²SCAN single point, 24 runs: from 3 s (4 atoms, 1,024 k-points) to 21 s (8 atoms, 512 k-points, spin-polarised, light settings) on 4 vCPUs (Intel Xeon), summing to 3.4 min.", "r²SCAN relaxation, 5 runs (4 atoms): from 7 s (9×9×9 k-mesh, 5 steps) to 19 s (16×16×16 k-mesh, 4 steps) on 4 vCPUs (Intel Xeon), summing to 62 s.", "r²SCAN single point with band energies, 2 runs (4 atoms, 9×9×9 k-mesh, spin-polarised): 10 s (bands at 39 k-points) and 16 s (bands at 85 k-points) on 4 vCPUs (Intel Xeon).", "Together these used 20 vCPU-minutes."]}}